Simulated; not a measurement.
{"formula": "KAs4O6I", "space_group": "P6/mmm", "property": "electronic permittivity and Born charges", "method": {"name": "HSE06 perturbation theory, with the ions held, on the structure from r²SCAN+rVV10", "program": "dft", "known_error": "In our tests of HSE06 on 19 crystals without moments, the electronic permittivity was typically 2% from the measured one, and at worst 35% too low."}, "notes": ["The indices and the reflectance, at normal incidence, hold well below the gap and above the vibrations, and the polarisability is by Clausius and Mossotti's relation. A single permittivity is a mean over directions, and the single index and the reflectance follow from the mean electronic permittivity. The principal indices are listed lowest first, and the birefringence is their spread.", "Tensors have x along a and y in the plane of a and b, and a Born tensor is that of the atom at its site's listed position, with a row for each direction of the field.", "The structure's stability wasn't tested in HSE06.", "The values leave out spin–orbit coupling.", "The remaining notes are on the crystal's structure and ground state.", "The gap in r²SCAN+rVV10 is typically 20 to 30% too narrow, by our tests."], "structure": {"cell": {"a": 5.276, "c": 9.009}, "sites": [["K", "1a", 0, 0, 0], ["As", "4h", "1/3", "2/3", 0.2837], ["O", "6i", 0.5, 0, 0.1755], ["I", "1b", 0, 0, 0.5]], "relaxed_in": "r²SCAN+rVV10", "starting_structure": "a measured one from the Crystallography Open Database"}, "values": {"electronic_permittivity": 3.98, "refractive_index": 2.0, "principal_refractive_indices": [1.74, 2.111, 2.111], "birefringence": 0.372, "reflectance_below_the_gap": 0.11, "electronic_polarisability_Å3_per_formula_unit": 25.8, "electronic_permittivity_tensor": [[4.46, 0, 0], [0, 4.46, 0], [0, 0, 3.03]], "born_charges_e": [{"site": "K", "mean": 1.37, "tensor": [[1.19, 0, 0], [0, 1.19, 0], [0, 0, 1.72]]}, {"site": "As", "mean": 3.13, "tensor": [[3.79, 0, 0], [0, 3.79, 0], [0, 0, 1.79]]}, {"site": "O", "mean": -2.05, "tensor": [[-0.9, 0, 0], [0, -3.95, 0], [0, 0, -1.29]]}, {"site": "I", "mean": -1.57, "tensor": [[-1.79, 0, 0], [0, -1.79, 0], [0, 0, -1.13]]}]}, "ground_state": {"method": "r²SCAN+rVV10", "program": "dft", "energy_above_hull_meV_per_atom": 0, "magnetic_order": "none"}, "run_times": {"this_property": ["HSE06 single point (12 atoms, 18 k-points): 7 s on 16 vCPUs (AMD EPYC).", "HSE06 DFPT permittivity and Born charges with their ground state (12 atoms, 18 k-points, further k-points of its own for the field's response): 53 s on 16 vCPUs (AMD EPYC).", "Together these used 16 vCPU-minutes."]}}